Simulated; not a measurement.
{"formula": "WMnFe4", "space_group": "F-43m", "property": "Bader charges", "method": {"name": "r²SCAN, with Bader's analysis of the density", "program": "our DFT code", "known_error": "In our tests on over 100 crystals, our DFT code's and VASP's mean charges of an element differed by 0.01 e in the median, and by about 0.3 e at most, in perchlorates, where our DFT code's match a calculation with all the electrons."}, "notes": ["A Bader charge is not an oxidation state: in a salt it's usually smaller, and in an alloy it also counts how the atoms share the space.", "Our own script averages the atoms' charges, and gives any maximum of the density on a bond between two like atoms of a non-metal or metalloid to those atoms.", "Electrons between the atoms, as in an electride, count as an atom's unless the density has a maximum there.", "The values leave out spin–orbit coupling.", "The remaining notes are on the crystal's structure and ground state.", "r²SCAN puts the magnetic metals Cr, Fe and Co too low in energy beside many of their compounds, so one that has been made can seem unstable, most of all where that element is among its competing phases.", "The magnetic orders were compared without spin–orbit coupling, which is strong on W, and can change which is lowest.", "r²SCAN can give a metal moments that are too large, or that the real one lacks, and can choose the wrong order."], "structure": {"cell": {"a": 6.716}, "sites": [["W", "4a", 0, 0, 0], ["Mn", "4c", 0.25, 0.25, 0.25], ["Fe", "16e", 0.6248, 0.6248, 0.6248]], "relaxed_in": "r²SCAN", "starting_structure": "a calculated one from the Alexandria database"}, "values": {"mean_charges_e": {"W": 0.21, "Mn": 0.52, "Fe": -0.18}, "mean_basin_volumes_Å3": {"W": 17.3, "Mn": 11.7, "Fe": 11.7}}, "ground_state": {"method": "r²SCAN", "program": "our DFT code", "energy_above_hull_meV_per_atom": 81, "magnetic_order": "ferrimagnetic"}, "run_times": {"this_property": ["Our DFT code, r²SCAN single point with Bader charges (6 atoms, 11×11×11 k-mesh, spin-polarised): 46 s on 4 vCPUs (AMD EPYC)."]}}